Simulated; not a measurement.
{"formula": "BaAu2Al2", "space_group": "I4/mmm", "property": "relaxed structure and formation energy", "method": {"name": "r²SCAN", "program": "our DFT code", "known_error": "On alloys and other crystals with few anions or none in our tests, it missed measured formation enthalpies by 0.05 eV per atom and volumes by 1.5% on average. Its competing phases and elements may have used any of our builds. Put on one zero, their energies agreed within 0.13 meV per atom in nine of ten, but about one magnetic run in fifty ended in another state."}, "notes": ["A learned potential took the relaxation's first steps, and DFT finished it. No distortion of lower symmetry was looked for, except any that an order of spins or orbitals brings, so the crystal may be unstable against one.", "The values with spin–orbit coupling rest on a further run, with no atom moved. All the others leave it out. In our tests on six compounds, our DFT code and VASP differed by 0.01 eV per atom on average in the coupling's effect on the formation energy.", "The hull is built from a list of measured and predicted phases of these elements, in the same method. Most of those were relaxed by a learned potential and then loosely by DFT, which in a few left the potential's cell as it was.", "In our tests the cohesive energies of 22 transition metals missed by 0.4 eV per atom on average, and a compound carries its elements' errors in proportion.", "The states at the Fermi level are averaged over about 0.1 eV.", "The formation energy is relative to bcc Ba, fcc Au and fcc Al."], "caution": "Some of these results are doubtful; see the notes after them.", "structure": {"cell": {"a": 4.701, "c": 10.627}, "sites": [["Ba", "2a", 0, 0, 0], ["Au", "4d", 0, 0.5, 0.25], ["Al", "4e", 0, 0, 0.3602]], "relaxed_in": "r²SCAN", "before_relaxation": {"source": "a calculated one from the Open Quantum Materials Database", "space_group": "I4/mmm", "cell": {"a": 4.693, "c": 10.739}, "sites": [["Ba", "2a", 0, 0, 0], ["Au", "4d", 0, 0.5, 0.25], ["Al", "4e", 0, 0, 0.3649]]}}, "values": {"formation_energy_eV_per_atom": -0.577, "energy_above_hull_meV_per_atom": 112, "cohesive_energy_eV_per_atom": 3.79, "band_gap_eV": 0.0, "states_at_fermi_level_per_eV_per_atom": 0.6, "unenhanced_sommerfeld_coefficient_mJ_per_K2_per_mol_of_atoms": 1.41, "density_g_per_cm3": 8.28, "volume_Å3_per_atom": 23.49, "magnetic_order": "none", "formation_energy_with_spin_orbit_eV_per_atom": -0.596, "band_gap_with_spin_orbit_eV": 0.0, "states_at_fermi_level_with_spin_orbit_per_eV_per_atom": 0.58, "dimensions_of_bonding": 3, "is_polar": false, "nearest_neighbours_Å": {"Au–Al": 2.63, "Ba–Au": 3.55}, "neighbours": {"Ba": "8 Au at 3.55 Å and 10 Al (8 at 3.64 and 2 at 3.83 Å)", "Au": "4 Al at 2.63 Å, 4 Au at 3.32 Å and 4 Ba at 3.55 Å", "Al": "4 Au at 2.63 Å, 1 Al at 2.97 Å and 5 Ba (4 at 3.64 and 1 at 3.83 Å)"}, "lowest_mixture_of_other_formulas": [{"formula": "Ba2Au5Al5", "space_group": "Amm2", "share_of_atoms": 0.8, "formation_energy_eV_per_atom": -0.685, "structure_is_by_analogy": true}, {"formula": "BaAuAl", "space_group": "P2_13", "share_of_atoms": 0.2, "formation_energy_eV_per_atom": -0.702, "structure_is_from": "OQMD"}], "energy_above_that_mixture_meV_per_atom": 112}, "notes_on_the_results": {"notes": ["Another structure of this formula, one built by analogy with a form of BaPt₂Ga₂, in space group C2/c, lies 112 meV per atom below the crystal. That structure has a formation energy of −0.689 eV per atom and 24.8 Å³ per atom, and is listed with 10 atoms in its primitive cell. On its own mesh of k-points, that structure's gap is zero in r²SCAN.", "No lower state came from starting with parallel spins."]}, "run_times": {"relaxation_and_ground_state": ["The learned potential PET-MAD, first guess at the structure, which DFT may not use (5 atoms): 13 s on 4 vCPUs (AMD EPYC).", "Our DFT code, r²SCAN single point, 5 runs (5 atoms): from 5 s (256 k-points, light settings) to 12 s (864 k-points) on 4 vCPUs (AMD EPYC), summing to 41 s.", "Our DFT code, r²SCAN relaxation (5 atoms, 400 k-points, 7 steps): 16 s on 4 vCPUs (AMD EPYC).", "Our DFT code, r²SCAN relaxation (5 atoms, 864 k-points, 7 steps): 9 s on 16 vCPUs (AMD EPYC).", "Our DFT code, r²SCAN single point with band energies (5 atoms, 400 k-points, bands at 199 k-points): 13 s on 4 vCPUs (AMD EPYC).", "Our DFT code, r²SCAN single point with density of states (5 atoms, 147 k-points, 1,176-point k-mesh for the density of states): 14 s on 4 vCPUs (AMD EPYC).", "Our DFT code, r²SCAN+SOC single point with density of states (5 atoms, 147 k-points, 1,176-point k-mesh for the density of states): 9 s on 16 vCPUs (AMD EPYC).", "Together these used 11 vCPU-minutes."]}}